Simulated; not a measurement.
{"material": "CuZn(110) on Si-ended Mo₃Si(110) (A15 structure)", "family": "metal films on silicides and a germanide", "design": {"metal": "CuZn(110)", "substrate": "Mo3Si(110):Si"}, "interface": "CuZn(110) on Si-ended Mo₃Si(110) (A15 structure)", "metal_structure": "caesium chloride", "model": "A clean film on a clean face, at 0 K. It is strained to a common cell with at least six of its atoms to a layer, and never to a smaller one or a multiple of that, even where the two lattices match, so it usually meets the face at many different sites. The work of adhesion is the work to part them, or twice the metal's surface energy if that is less. The contact angle follows from it by the Young–Dupré equation.", "method": "r²SCAN+rVV10 with PAW at 450 eV, in the DFT code. The learned potential PET-MAD searched for the face's reconstruction and the film's placing, and DFT relaxed the lowest that it found, with the ceramic's lower half held and the film's outer layers rigid. There is no dipole correction. Each material's crystal and surface energy, and an insulator's band edges, were calculated once beforehand, and aren't among this design's timed runs.", "check_against_measurements": {"summary": "No measurement of wetting was found for these crystals, so the values are unchecked. On insulating oxides and halides, the same method's changes were 0.73 J/m² off, against 0.84 for predicting none.", "properties": {}}, "known_limit": "The work to part is the strained film's, while the metal's surface energy is the unstrained one. The contact angle, the cap on the work of adhesion and any interface energy therefore mix the two, and may be biased where the strain changes the film's area by over 5%, as it does in this cell. The size of that bias wasn't calculated.", "warnings": ["This face's ending names its highest atoms, or an ionic crystal's highest cation, which needn't make up its whole outer plane.", "The film is perfectly ordered, and none of its elements is let gather at a face. Its contact angle is only formal."], "work_of_adhesion_J_per_m2": 2.67, "work_to_part_J_per_m2": 2.67, "work_to_part_before_sides_relax_J_per_m2": 2.94, "work_to_part_by_PET_MAD_J_per_m2": 2.31, "given_back_as_sides_relax_J_per_m2": {"film": 0.2, "ceramic": 0.07}, "contact_angle_degrees": 49, "metal_surface_energy_J_per_m2": 1.61, "ceramic_surface_energy_mean_of_both_faces_J_per_m2": 3.19, "first_layer_above_highest_ceramic_atom_angstrom": 1.84, "first_layer_to_nearest_ceramic_atom": {"Cu–Mo": {"least_angstrom": 2.78, "mean_angstrom": 3.25, "film_atoms": 3, "film_atoms_near_the_least": 2, "near_means_within_angstrom": 0.35}, "Cu–Si": {"least_angstrom": 2.33, "mean_angstrom": 2.38, "film_atoms": 3, "film_atoms_near_the_least": 3, "near_means_within_angstrom": 0.35}, "Zn–Mo": {"least_angstrom": 2.69, "mean_angstrom": 2.74, "film_atoms": 3, "film_atoms_near_the_least": 3, "near_means_within_angstrom": 0.35}, "Zn–Si": {"least_angstrom": 2.5, "mean_angstrom": 2.58, "film_atoms": 3, "film_atoms_near_the_least": 3, "near_means_within_angstrom": 0.35}}, "in_the_top_angstrom_of_a_cell_of_the_bare_face": "2 Si and 2 Mo", "area_angstrom2": 33.6, "film_principal_strains": [-0.0317, -0.0317], "angle_as_laid_between_film_shortest_in_plane_bond_and_face_shortest_repeat_degrees": 0.0, "k_mesh": [5, 4, 1], "crystals": ["Mo₃Si is indexed in Pm-3n, with a = 4.874 Å, as DFT relaxed it. It started from the Crystallography Open Database's entry 1539541, which PET-MAD relaxed first.", "CuZn is indexed in Pm-3m, with a = 2.906 Å, as DFT relaxed it. It started from the Crystallography Open Database's entry 9008814, which PET-MAD relaxed first."], "structure_relaxed_by_PET_MAD": {"cell_angstrom": [[0.0, 4.874, 0.0], [-6.893, 0.0, 0.0], [0.0, 0.0, 28.366]], "elements": ["Mo", "Mo", "Mo", "Mo", "Mo", "Mo", "Si", "Si", "Mo", "Mo", "Mo", "Mo", "Mo", "Mo", "Si", "Si", "Mo", "Mo", "Mo", "Mo", "Mo", "Mo", "Si", "Si", "Zn", "Zn", "Zn", "Cu", "Cu", "Cu", "Zn", "Zn", "Zn", "Cu", "Cu", "Cu", "Zn", "Zn", "Zn", "Cu", "Cu", "Cu", "Zn", "Zn", "Zn", "Cu", "Cu", "Cu"], "positions_angstrom": [[-2.799, 2.409, 5.5], [-0.647, 0.02, 5.501], [-5.171, 1.219, 6.388], [-5.169, 3.656, 6.397], [-0.917, 2.439, 6.957], [-2.529, 4.873, 6.958], [-0.007, 0.001, 8.002], [-3.439, 2.436, 8.001], [-6.081, 2.437, 8.815], [-4.259, 4.874, 8.815], [-1.723, 1.218, 9.665], [-1.723, 3.656, 9.665], [-4.336, 2.436, 10.566], [-6.006, -0.002, 10.564], [-3.445, 4.877, 11.408], [-6.909, 2.431, 11.439], [-2.519, 2.435, 12.273], [-0.924, 4.868, 12.252], [-5.18, 1.212, 13.111], [-5.184, 3.649, 13.083], [-0.758, 2.421, 14.141], [-2.726, 0.015, 13.991], [-0.099, -0.024, 14.633], [-3.423, 2.471, 14.646], [-2.152, 1.22, 16.441], [0.099, 3.323, 16.602], [-4.587, 4.771, 15.907], [-2.35, 3.674, 16.464], [0.258, 0.948, 16.748], [-4.494, 2.318, 16.772], [-3.348, 3.296, 18.755], [-1.081, 4.754, 18.647], [-5.694, 1.801, 18.83], [-1.17, 2.307, 18.563], [-5.537, 4.269, 18.488], [-3.382, 0.851, 18.651], [-2.225, 1.67, 20.811], [0.072, 3.295, 20.811], [-4.523, 4.919, 20.811], [-2.225, 4.107, 20.811], [0.072, 0.858, 20.811], [-4.523, 2.482, 20.811], [-3.374, 3.295, 22.866], [-1.076, 4.919, 22.866], [-5.672, 1.67, 22.866], [-1.076, 2.482, 22.866], [-5.672, 4.107, 22.866], [-3.374, 0.858, 22.866]]}, "structure_relaxed_by_DFT": {"cell_angstrom": [[0.0, 4.874, 0.0], [-6.893, 0.0, 0.0], [0.0, 0.0, 28.366]], "elements": ["Mo", "Mo", "Mo", "Mo", "Mo", "Mo", "Si", "Si", "Mo", "Mo", "Mo", "Mo", "Mo", "Mo", "Si", "Si", "Mo", "Mo", "Mo", "Mo", "Mo", "Mo", "Si", "Si", "Zn", "Zn", "Zn", "Cu", "Cu", "Cu", "Zn", "Zn", "Zn", "Cu", "Cu", "Cu", "Zn", "Zn", "Zn", "Cu", "Cu", "Cu", "Zn", "Zn", "Zn", "Cu", "Cu", "Cu"], "positions_angstrom": [[-2.799, 2.409, 5.5], [-0.647, 0.02, 5.501], [-5.171, 1.219, 6.388], [-5.169, 3.656, 6.397], [-0.917, 2.439, 6.957], [-2.529, 4.873, 6.958], [-0.007, 0.001, 8.002], [-3.439, 2.436, 8.001], [-6.081, 2.437, 8.815], [-4.259, 4.874, 8.815], [-1.723, 1.218, 9.665], [-1.723, 3.656, 9.665], [-4.324, 2.434, 10.541], [-6.017, -0.003, 10.537], [-3.442, 4.875, 11.385], [-6.921, 2.428, 11.421], [-2.521, 2.437, 12.267], [-0.923, 4.866, 12.241], [-5.187, 1.218, 13.084], [-5.191, 3.644, 13.062], [-0.745, 2.412, 14.152], [-2.736, 0.022, 13.976], [-0.094, -0.035, 14.621], [-3.419, 2.48, 14.629], [-2.158, 1.23, 16.413], [0.086, 3.339, 16.608], [-4.592, 4.743, 15.919], [-2.355, 3.68, 16.444], [0.254, 0.971, 16.696], [-4.491, 2.302, 16.749], [-3.366, 3.306, 18.739], [-1.077, 4.749, 18.617], [-5.736, 1.865, 18.795], [-1.22, 2.298, 18.509], [-5.512, 4.337, 18.419], [-3.402, 0.86, 18.617], [-2.226, 1.667, 20.77], [0.072, 3.292, 20.77], [-4.524, 4.916, 20.77], [-2.226, 4.104, 20.77], [0.072, 0.855, 20.77], [-4.524, 2.48, 20.77], [-3.375, 3.292, 22.825], [-1.077, 4.916, 22.825], [-5.673, 1.667, 22.825], [-1.077, 2.48, 22.825], [-5.673, 4.104, 22.825], [-3.375, 0.855, 22.825]]}, "run_times": ["search of a film's placings with PET-MAD (48 atoms): 52 s on 16 vCPUs (AMD EPYC).", "r²SCAN+rVV10 relaxation of a slab, 5 runs (24 to 48 atoms): 23 to 277 s each on 16 vCPUs (AMD EPYC, Intel Xeon)."]}